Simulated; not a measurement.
{"property": "formation energy and charge levels of a defect in a 2D semiconductor or insulator", "host": "monolayer InSe (GaSe type)", "formula": "InSe", "defect": "an interstitial of W inside the layer", "symbol": "W_i", "series": ["Interstitials in monolayer InSe, with what is put in changing", "Monolayers with W as an interstitial, with the host changing"], "method": "Plane-wave PAW DFT in our DFT code, on a free-standing monolayer that repeats only in its plane, with no symmetry and no vibrations. r²SCAN+rVV10 made 117 rough relaxations in a cell of 36 sites at one k-point, from different sites, remade bonds, random moves and net spins, and from the lowest neutral shapes among 120 relaxations in a learned potential. The search had no starts from the learned potential PET-MAD. In 3,051 other cases its starts gave a neutral form over 0.1 eV (4% of a typical gap) below the other first starts' in 1.0%, and such a form of another defect in 2.4%. That test covered only neutral states. r²SCAN+rVV10 relaxed the lowest few at each charge in the main cell of 144 sites at Γ, and HSE06, which has no dispersion here, relaxed the lowest few of those, and each charge's shape at the next. r²SCAN+rVV10 also tried HSE06's lowest. rev-vdW-DF2 relaxed only r²SCAN+rVV10's lowest, or failing that HSE06's. Each of these three functionals has its own lattice, which is held. Forces were brought under 0.025 eV/Å. The charges from −2 to +2 were tried. The screened hybrid is a single point on HSE06's structure. It is r²SCAN with a share of exact exchange that follows the sheet's calculated screening, from 14% at short range to 100% at long range. Spin–orbit coupling is only in the values that name it, which are single points with any moment along the normal. Each listed charge's lowest state in the main cell was tested by our DFT code's search for lower electronic states. A charged cell is corrected to a lone defect by our own form of the dielectric-slab correction (after Komsa and others, Phys. Rev. X 4, 031044), with r²SCAN+rVV10's static polarisabilities and the far atoms' potentials.", "lab_check_and_known_error": "This kind missed its lab check for levels, sites and ionisation energies, and passed it for the type of doping. The levels were measured by tunnelling in Mo and W dichalcogenides on substrates, while these sheets are free, and are themselves uncertain by 0.1 to 0.35 eV. With spin–orbit shifts added, HSE06's one-electron levels missed 21 measured depths by 0.30 eV on average (14% of the gap, against a mark of 10%), mostly by being shallower, and ordered 87% of clearly different pairs rightly. Its charge transition levels missed 12 by 0.29 eV (15%), the screened hybrid's by 0.27 (14%), and both ordered only 55% rightly. HSE06 had the measured type of doping in 24 of 26 cases, and the site, shape or spin in 10 of 14, some of them measured on thicker crystals, and two hosts' ionisation energies missed by 3% on average. Before doubtful measurements were set aside those were 25 of 29, 10 of 15 and, for three hosts, 6%. No formation energy was checked against a measurement. In r²SCAN+rVV10, and mostly in Mo and W dichalcogenides, a cell about twice as large moved formation energies and levels by 0.02 eV on average (under 1% of the mean energy or gap), though a shallow carrier's can move by 0.2. In that functional VASP repeated 49 formation energies to 0.02 eV on average (0.7% of their mean size), and 99 levels to under 0.01 eV (0.3% of the gap). In 59 cases from across this kind, a search with three times the starts found an HSE06 state that was over 0.1 eV lower (4% of a typical gap) at 10 of 195 charges, by up to 0.85 eV, though at none in a Mo or W dichalcogenide.", "definitions": "A defect counts as named while its guests stay near their sites and no other atom leaves its own by most of a bond. Other defects of the same atoms, such as swaps, weren't searched in full. Charge transition levels are thermodynamic, between the lowest shapes and spins found at each charge, and include the weakly screened energy of charging a sheet in vacuum. Of the band gaps, only the screened hybrid's and G₀W₀'s have that energy too, so a level just beyond another method's edge (a negative depth) can be inside a free sheet's gap. The screened hybrid's depths can be a few tenths of an eV too large, as its gap is mostly wider than G₀W₀'s and lacks spin–orbit coupling. A substrate or a dielectric would narrow the gap, and make donors and acceptors shallower. A carrier spreads over the cell if its mean weight on the outer half of the atoms is over 60% of that on all. A charge that is only such a carrier isn't counted, and a method that doesn't hold a charge has no value for its levels. A defect that is positive at mid-gap acts as a donor, and one that is negative as an acceptor, while a neutral one may still be a deep trap. There two charges are given where a level lies within 0.1 eV, and a neutral defect's spread carrier counts as given up. The screening length is 2π times the in-plane polarisability. One-electron levels are Kohn–Sham eigenvalues above that method's valence band, aligned by the far atoms with no charge correction. They're among the ten bands on either side of the last filled one, less those that spread over the cell. Without spin or spin–orbit coupling each holds two electrons. HSE06's solid reservoirs have r²SCAN+rVV10's cells, which are scaled to its own minimum unless they hold layers, chains or molecules. In a limit that is rich in one of the host's elements, the monolayer sets the other's, and no further compound is considered. A method in which the monolayer is unstable against its elements has no such limits. Heights count from the bent sheet, and nearest atoms are in Å from the defect's middle, with z along the normal. Moments are Hirshfeld's. A small v is a vacancy.", "notes": ["In HSE06 and r²SCAN+rVV10 neutral W_i is metastable, since the same atoms are lower as another defect, which is described at the end. No barrier between them was calculated, and no other neutral value is of that form.", "In HSE06 the level to the charge -2 lies well inside the conduction band, and isn't listed.", "In HSE06 the charge +2 is stable over less than 0.15 eV, which is within the method's error."], "host_values": {"lattice_constants_Å": {"HSE06": [4.039], "r²SCAN+rVV10": [4.007], "rev-vdW-DF2": [4.049]}, "bonds_in_HSE06_Å": {"In–Se": [2.65], "In–In": [2.8]}, "band_gap_eV": {"HSE06": 2.27, "screened hybrid": 3.18, "r²SCAN+rVV10": 2.07, "rev-vdW-DF2": 1.46, "r²SCAN+rVV10 with spin–orbit coupling": 2.05, "G₀W₀ from r²SCAN, on HSE06's structure": 3.02}, "valence_band_from_the_vacuum_eV": {"HSE06": -6.43, "screened hybrid": -6.95, "r²SCAN+rVV10": -6.27, "rev-vdW-DF2": -6.16, "r²SCAN+rVV10 with spin–orbit coupling": -6.24}, "static_screening_length_in_r²SCAN+rVV10_Å": 40.1, "carriers_trapped_by_the_perfect_sheet": {"about": "In the same cells and methods, the sheet with no defect was searched for a pair of holes or of electrons that traps itself, from joined atoms and broken bonds, and in HSE06 for a single carrier, from a few distortions. A positive depth means that they are lower trapped than in the band, and a negative one that the state is metastable. No barrier to trapping was calculated, and none of this was checked against a measurement.", "states": [{"carriers": "a hole", "structure_in_HSE06": "No bond is made or broken. The largest moment is 0.09 μB, on Se.", "transition": "(+1/0)", "above_the_valence_band_eV": {"HSE06": -0.24, "screened hybrid": 0.2}}, {"carriers": "two holes", "structure_in_HSE06": "One In lies 1.09 Å outwards from a site of In, with 3 Se at 2.52 Å. One In lies 1.09 Å outwards from a site of In, with 3 Se at 2.52 Å. Those two sites are 2.80 Å apart, one above the other.", "transition": "(+2/0)", "above_the_valence_band_eV": {"HSE06": -0.41, "screened hybrid": -0.05, "r²SCAN+rVV10": -0.74}}]}, "formation_energy_eV_per_formula_unit": {"HSE06": -1.29, "r²SCAN+rVV10": -1.2, "rev-vdW-DF2": -0.89}}, "formation_energy_when_neutral_eV": {"caution": "Some of these results are doubtful; see the notes after them.", "from bcc W": {"HSE06": 4.56, "r²SCAN+rVV10": 4.75, "rev-vdW-DF2": 4.68}, "notes_on_the_results": {"caution": ["At the charge 0 the same atoms were 0.2 eV lower as another defect, in HSE06, which isn't counted."]}}, "energy_released_as_the_free_neutral_atom_joins_the_sheet_eV": {"HSE06": 3.1, "r²SCAN+rVV10": 3.6, "rev-vdW-DF2": 4.06}, "charge_with_the_Fermi_level_at_mid_gap": {"HSE06": "0", "screened hybrid": "0", "r²SCAN+rVV10": "0", "rev-vdW-DF2": "0"}, "charges_stable_within_the_gap": {"HSE06": [2, 1, 0], "screened hybrid": [2, 1, 0, -1]}, "charge_transition_levels": [{"transition": "(+2/+1)", "from_the_vacuum_eV": {"HSE06": -6.38, "screened hybrid": -6.43, "r²SCAN+rVV10": -6.42, "rev-vdW-DF2": -6.56, "r²SCAN+rVV10 with spin–orbit coupling": -6.42}, "above_the_valence_band_eV": {"HSE06": 0.06, "screened hybrid": 0.51, "r²SCAN+rVV10": -0.15, "rev-vdW-DF2": -0.4, "r²SCAN+rVV10 with spin–orbit coupling": -0.18}, "below_the_conduction_band_eV": {"HSE06": 2.21, "screened hybrid": 2.66, "r²SCAN+rVV10": 2.22, "rev-vdW-DF2": 1.86, "r²SCAN+rVV10 with spin–orbit coupling": 2.23}}, {"transition": "(+1/0)", "caution": "Some of these results are doubtful; see the notes after them.", "from_the_vacuum_eV": {"HSE06": -5.44, "screened hybrid": -5.5, "r²SCAN+rVV10": -5.54, "rev-vdW-DF2": -5.7, "r²SCAN+rVV10 with spin–orbit coupling": -5.53}, "above_the_valence_band_eV": {"HSE06": 1.0, "screened hybrid": 1.45, "r²SCAN+rVV10": 0.73, "rev-vdW-DF2": 0.46, "r²SCAN+rVV10 with spin–orbit coupling": 0.71}, "below_the_conduction_band_eV": {"HSE06": 1.27, "screened hybrid": 1.73, "r²SCAN+rVV10": 1.35, "rev-vdW-DF2": 1.0, "r²SCAN+rVV10 with spin–orbit coupling": 1.33}, "notes_on_the_results": {"caution": ["At the charge 0 the same atoms were 0.2 eV lower as another defect, in HSE06, which isn't counted."]}}, {"transition": "(0/-1)", "caution": "Some of these results are doubtful; see the notes after them.", "from_the_vacuum_eV": {"HSE06": -4.09, "screened hybrid": -4.14, "r²SCAN+rVV10": -4.22, "rev-vdW-DF2": -4.46, "r²SCAN+rVV10 with spin–orbit coupling": -4.22}, "above_the_valence_band_eV": {"HSE06": 2.34, "screened hybrid": 2.8, "r²SCAN+rVV10": 2.05, "rev-vdW-DF2": 1.7, "r²SCAN+rVV10 with spin–orbit coupling": 2.02}, "below_the_conduction_band_eV": {"HSE06": -0.08, "screened hybrid": 0.37, "r²SCAN+rVV10": 0.02, "rev-vdW-DF2": -0.24, "r²SCAN+rVV10 with spin–orbit coupling": 0.02}, "notes_on_the_results": {"caution": ["At the charge 0 the same atoms were 0.2 eV lower as another defect, in HSE06, which isn't counted. At the charge -1 the same atoms were 0.2 eV lower as another defect, in r²SCAN+rVV10, which isn't counted."]}}], "agreement_of_the_methods": "HSE06, r²SCAN+rVV10 and rev-vdW-DF2 agree on the sign of the formation energy from the elements, and span 0.19 eV, or 4% of the largest. HSE06, screened hybrid, r²SCAN+rVV10 and rev-vdW-DF2 agree on its charge at mid-gap. From the vacuum, the 4 functionals' (+2/+1) levels span 0.18 eV, or 8% of HSE06's gap. From the vacuum, the 4 functionals' (+1/0) levels span 0.26 eV, or 11% of HSE06's gap. From the vacuum, the 4 functionals' (0/-1) levels span 0.37 eV, or 16% of HSE06's gap.", "states": [{"charge": 2, "method": "HSE06", "net_spin_μB": 4, "structure": "One W lies in the sheet's middle plane, in line with a site of Se along the normal, with 2 Se at 2.64 Å and 6 In at 2.92 Å.", "largest_moments_μB": ["W 2.86", "Se 0.26", "Se 0.26", "In 0.08", "In 0.08", "In 0.08", "In 0.08"], "Bader_charges_e": ["W +0.29"], "one_electron_levels_in_the_gap_eV": {"HSE06": ["1.39: up, empty, 52% on In, 30% on Se, 18% on W", "2.03: up, empty, 57% on Se, 42% on In", "1.76 (×2): down, empty, 38% on Se, 38% on W, 24% on In", "1.86 (×3): down, empty, 42% on In, 36% on W, 21% on Se", "2.05: down, empty, 57% on Se, 43% on In"], "r²SCAN+rVV10 with spin–orbit coupling": ["0.89: empty", "1.20 (×2): empty", "1.35: empty", "1.41: empty", "1.48: empty", "1.77: empty", "1.82: empty"]}, "charge_correction_eV": 2.73, "nearest_atoms": ["W 0.00 0.00 0.00", "Se 0.00 0.00 2.64", "Se 0.00 0.00 -2.64", "In 2.16 1.25 -1.51", "In -2.16 1.25 -1.51", "In 2.16 1.25 1.51", "In 0.00 -2.49 1.51", "In 0.00 -2.49 -1.51", "In -2.16 1.25 1.51"], "next_states_found": [{"higher_by_eV": {"HSE06": 0.67}, "net_spin_μB": 2, "structure": "One W lies in the sheet's middle plane, in line with a site of Se along the normal, with 2 Se at 2.63 Å and 6 In at 2.84 (×2) and 2.96 (×4) Å."}]}, {"charge": 1, "method": "HSE06", "net_spin_μB": 3, "structure": "One W lies in the sheet's middle plane, with 6 In at 2.71 (×2) and 3.02 (×4) Å and 2 Se at 2.73 Å. Of the host's atoms, these have drawn apart: In–In from 2.80 to 3.32 Å.", "largest_moments_μB": ["W 2.37", "Se 0.08", "Se 0.08", "In 0.07", "In 0.07", "In 0.07", "In 0.07"], "Bader_charges_e": ["W +0.26"], "one_electron_levels_in_the_gap_eV": {"HSE06": ["0.12: up, filled, 40% on W, 33% on Se, 27% on In", "1.91: up, empty, 49% on In, 29% on Se, 21% on W", "0.43: down, filled, 41% on Se, 34% on W, 25% on In", "2.16: down, empty, 41% on W, 39% on In, 20% on Se"], "r²SCAN+rVV10 with spin–orbit coupling": ["0.09: filled", "0.23: filled", "0.49: filled", "1.49: empty", "1.54: empty", "1.79 (×2): empty", "1.94: empty"]}, "charge_correction_eV": 0.69, "nearest_atoms": ["W 0.00 0.00 0.00", "In 0.00 -2.14 -1.66", "In 0.00 -2.14 1.66", "Se 0.00 0.52 2.68", "Se 0.00 0.52 -2.68", "In 2.08 1.62 1.46", "In 2.08 1.62 -1.46", "In -2.09 1.62 1.46", "In -2.09 1.62 -1.46"], "next_states_found": [{"higher_by_eV": {"HSE06": 0.16}, "net_spin_μB": 5, "structure": "One W lies in the sheet's middle plane, in line with a site of Se along the normal, with 2 Se at 2.60 Å and 6 In at 2.93 Å."}, {"higher_by_eV": {"HSE06": 0.39}, "net_spin_μB": 1, "structure": "One W lies in the sheet's middle plane, in line with a site of Se along the normal, with 6 In at 2.80 Å and 2 Se at 3.01 Å."}]}, {"charge": 0, "method": "HSE06", "net_spin_μB": 2, "structure": "One W lies in the sheet's middle plane, in line with a site of Se along the normal, with 6 In at 2.77 Å and 2 Se at 3.05 Å.", "largest_moments_μB": ["W 1.48", "In 0.06", "In 0.06", "In 0.06", "In 0.06", "In 0.06", "In 0.06"], "Bader_charges_e": ["W -0.01"], "one_electron_levels_in_the_gap_eV": {"HSE06": ["0.14 (×2): up, filled, 42% on W, 38% on Se, 19% on In", "0.57 (×2): up, filled, 46% on W, 29% on In, 25% on Se", "0.55 (×2): down, filled, 42% on W, 35% on Se, 23% on In"], "r²SCAN+rVV10 with spin–orbit coupling": ["0.17: filled", "0.37: filled", "0.49 (×2): filled", "0.69: filled", "0.77: filled", "1.83: empty", "2.00: empty"]}, "nearest_atoms": ["W 0.00 0.00 0.00", "In 1.96 1.13 -1.59", "In 1.96 1.13 1.59", "In 0.00 -2.26 1.59", "In 0.00 -2.26 -1.59", "In -1.97 1.13 1.58", "In -1.97 1.14 -1.58", "Se -0.01 0.01 3.05", "Se -0.01 0.00 -3.05"], "next_states_found": [{"higher_by_eV": {"HSE06": 0.38}, "net_spin_μB": 4, "structure": "One W lies in the sheet's middle plane, in a hollow, with 2 Se at 2.64 Å and 6 In at 2.72 (×2) and 3.08 (×4) Å."}]}, {"charge": -1, "method": "HSE06", "net_spin_μB": 1, "structure": "One W lies 0.05 Å from the sheet's middle plane, in line with a site of Se along the normal, with 6 In at 2.71 and 2.74 (×5) Å and 2 Se at 3.02 and 3.17 Å.", "largest_moments_μB": ["W 0.84", "In 0.06", "Se -0.05"], "Bader_charges_e": ["W -0.05"], "one_electron_levels_in_the_gap_eV": {"HSE06": ["0.04 (×2): up, filled, 66% on Se, 34% on In", "0.47: up, filled, 39% on Se, 39% on W, 22% on In", "0.53: up, filled, 41% on W, 38% on Se, 21% on In", "1.08: up, filled, 48% on W, 30% on In, 23% on Se", "1.15: up, filled, 43% on W, 32% on In, 25% on Se", "0.05 (×2): down, filled, 66% on Se, 34% on In", "0.69: down, filled, 38% on W, 37% on Se, 24% on In", "0.77: down, filled, 39% on W, 36% on Se, 24% on In", "1.46: down, filled, 37% on W, 35% on In, 28% on Se"], "r²SCAN+rVV10 with spin–orbit coupling": ["0.04 (×4): filled", "0.51: filled", "0.67: filled", "0.74: filled", "0.85: filled", "1.12: filled", "1.28: filled", "1.37: filled"]}, "charge_correction_eV": 0.68, "nearest_atoms": ["W 0.00 0.00 -0.04", "In 1.95 1.13 -1.53", "In -1.86 1.26 1.52", "In 0.16 -2.24 1.52", "In -2.11 0.82 -1.57", "In -0.34 -2.24 -1.57", "In 1.84 1.06 1.70", "Se 0.01 0.00 -3.06", "Se -0.16 -0.09 3.13"], "next_states_found": [{"higher_by_eV": {"HSE06": 0.29}, "net_spin_μB": 1, "structure": "One W lies 0.49 Å from the sheet's middle plane, in a hollow, with 1 Se at 2.54 Å and 6 In at 2.72 (×2), 2.80 (×2), 2.82 and 2.94 Å. Of the host's atoms, these have drawn apart: In–In from 2.80 to 3.30 Å and In–In from 2.80 to 3.53 Å (×2). The sheet bends by 0.3 Å across the cell."}]}], "lowest_neutral_shapes_of_the_search": [{"method": "r²SCAN+rVV10, roughly, in the small cell", "above_the_lowest_eV": 0.0, "net_spin_μB": 2, "structure": "One W lies in the sheet's middle plane, in line with a site of Se along the normal, with 6 In at 2.76 Å and 2 Se at 3.05 Å."}, {"method": "r²SCAN+rVV10, roughly, in the small cell", "above_the_lowest_eV": 0.42, "net_spin_μB": 4, "structure": "One W lies in the sheet's middle plane, in a hollow, with 2 Se at 2.69 Å and 6 In at 2.72 (×2), 2.98 (×2) and 3.02 (×2) Å."}, {"method": "r²SCAN+rVV10, roughly, in the small cell", "above_the_lowest_eV": 0.57, "net_spin_μB": 4, "structure": "One W lies 0.28 Å from the sheet's middle plane, in line with a site of Se along the normal, with 1 Se at 2.69 Å and 6 In at 2.69, 2.76, 2.79 (×2) and 2.85 (×2) Å. Of the host's atoms, these have drawn apart: In–In from 2.78 to 3.45 Å."}, {"method": "r²SCAN+rVV10, roughly, in the small cell", "above_the_lowest_eV": 0.67, "net_spin_μB": 2, "structure": "One W lies in the sheet's middle plane, in a hollow, with 6 In at 2.76 (×2), 2.78 (×2) and 2.85 (×2) Å and 2 Se at 2.88 Å. Of the host's atoms, these have drawn apart: In–In from 2.78 to 3.27 Å and In–In from 2.78 to 3.42 Å."}], "the_same_neutral_atoms_as_another_defect": {"lower_by_eV": {"HSE06": 0.17, "r²SCAN+rVV10": 0.27}, "method": "HSE06", "net_spin_μB": 2, "structure": "One In lies 2.04 Å beyond the sheet's outer plane of atoms, with 3 Se at 2.98, 3.00 and 3.20 Å and 1 W at 3.70 Å. One W lies 0.53 Å outwards and 0.76 Å sideways from a site of In, with 3 Se at 2.36, 2.51 and 2.54 Å and 3 In at 2.85, 2.98 and 3.31 Å. Of the host's atoms, these have drawn apart: In–Se from 2.65 to 3.31 Å."}, "run_times": ["r²SCAN+rVV10 single point in our DFT code (36 atoms): 12 s on 4 vCPUs (AMD EPYC).", "r²SCAN+rVV10 rough relaxations of the search, up to eight in turn, in our DFT code, 23 runs (37 atoms): 80 to 2,418 s each on 4 vCPUs (AMD EPYC 9755).", "relaxations with a learned potential, and not DFT (37 atoms): 8 s on one shared H100.", "r²SCAN+rVV10 single point in our DFT code, 7 runs (144 to 145 atoms): 79 to 409 s each on 16 vCPUs (AMD EPYC, AMD EPYC 9755).", "r²SCAN+rVV10 relaxation in our DFT code, 14 runs (145 atoms): 385 to 1,102 s each on 16 vCPUs (AMD EPYC 9755, Intel Xeon 6975P-C).", "HSE06 single point in our DFT code (144 atoms): 15 s on one H200.", "HSE06 relaxation in our DFT code, 19 runs (145 atoms): 21 to 87 s each on one H100.", "r²SCAN+rVV10 search for a lower electronic state in our DFT code, 6 runs (145 atoms): 918 to 1,118 s each on 16 vCPUs (AMD EPYC 9755).", "HSE06 search for a lower electronic state in our DFT code, 7 runs (145 atoms): 51 to 77 s each on one H100.", "screened hybrid single point in our DFT code (144 atoms): 53 s on one H200.", "screened hybrid single point with a search for a lower electronic state in our DFT code, 5 runs (145 atoms): 156 to 227 s each on one H100.", "rev-vdW-DF2 single point in our DFT code (144 atoms): 48 s on 16 vCPUs (AMD EPYC).", "rev-vdW-DF2 relaxation with a search for a lower electronic state in our DFT code, 5 runs (145 atoms): 744 to 902 s each on 16 vCPUs (AMD EPYC 9755).", "r²SCAN+rVV10 spin–orbit single point in our DFT code (144 atoms): 18 s on one H200.", "r²SCAN+rVV10 spin–orbit single point with a search for a lower electronic state in our DFT code, 5 runs (145 atoms): 59 to 100 s each on one H100.", "r²SCAN+rVV10 search for a lower electronic state in our DFT code, in which at least one calculation stopped for want of memory (145 atoms): 881 s on 16 vCPUs (AMD EPYC 9755).", "r²SCAN+rVV10 search for a lower electronic state in our DFT code (145 atoms): 76 s on one H100."]}